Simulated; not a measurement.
{"film": "Ni2Si", "face": "δ-Ni₂Si(100)", "precursor": "Ni(CH2CHCH2)Cp", "co_reactants": ["Si3H8"], "abbreviations": {"CpH": "cyclopentadiene, C5H6", "Cp": "cyclopentadienyl, C5H5"}, "about": "A calculated cycle of thermal atomic layer deposition (ALD), in growth on one face of the film itself, so it says nothing of nucleation on another material. Its values are calculated, and use a measurement only where they say so. The precursor and the process may never have been tried, and volatility wasn't calculated. * marks an adsorbed species, (g) a gas and (s) a solid. Formulas show which atoms are joined, and no multiple bonds.", "caveat": "In rev-vdW-DF2's tests of this slab with Cl, CO and an adatom, a finer k-mesh than the energies' moved an energy of adsorption by up to 0.007 eV (0.5%), a wider cell (where the site was the same) by 0.009 eV (0.7%), and more held layers by 0.07 eV (5.0%), where the percentages are of those energies' mean size. The film is taken to be this form of the crystal, though it may grow in another, or be amorphous.", "series": ["Thermal ALD on δ-Ni₂Si(100) with Si3H8, in which the metal's precursor changes", "Thermal ALD on δ-Ni₂Si(100) from Ni(CH2CHCH2)Cp, in which the co-reactant changes", "Thermal ALD from Ni(CH2CHCH2)Cp and Si3H8, in which the film or its face changes"], "conditions": "Ni(CH2CHCH2)Cp at 10 Pa for 2 s, then Si3H8 at 100 Pa for 10 s, each followed by 5 s in vacuum.", "method": {"slab": "The slab was cut from the crystal at rev-vdW-DF2's lattice (a = 5.016, b = 3.715, c = 7.040 Å), and is 6.9 Å thick, with its lowest 44% of atoms held and Ni outermost. In rev-vdW-DF2 it had the lowest surface energy, by only 1 to 3%, of 57 endings of 9 low-index faces that aren't polar, each in its smallest cell, at chemical potentials midway between those of the film's equilibria with its two neighbouring solids.", "dft": "Plane-wave PAW DFT in our DFT code. Each adsorbed fragment and each step was calculated alone on a slab about 11 to 14 Å wide. Learned potentials proposed poses and paths, and rev-vdW-DF2 gave the structures and the adsorbates' harmonic vibrations. r²SCAN+rVV10, optB88-vdW and RPBE are single points on those. optB88-vdW is close kin to rev-vdW-DF2, so their agreement shows little. RPBE has no dispersion, and can leave a molecule unbound on those structures, which acts as a false barrier to its landing, so its kinetics means little for bulky precursors.", "network": "The steps were listed by rule: the loss of each ligand, the scissions of small fragments, chosen transfers of H and of ligands, and the ways to volatile products. A step outside that list may be faster. A metal complex or silane that any of our cycles doses is taken only in the pose in which it lands, even where a step makes it on the face. Some have a form that is lower by 0.2 to about 2 eV, so such a step can be far too slow. A larger ligand breaks down only by the one or two routes that a rough search with the learned potential PET-MAD found easiest, and takes H in one order. That choice matters: for one Ru precursor, adding other cycles' carbon fragments cut the growth 7 to 600 times, and the precursor's own deposition thousands of times.", "rates": "Harmonic transition-state theory, on the adsorbates' own modes less a saddle's lowest, with those under 50 cm⁻¹ raised to that, and ideal gases with their full entropy. There's no tunnelling, and equivalent paths count once. Diffusion and a molecule's landing in its adsorbed state are assumed to have no barrier. An atom joins or leaves a solid, with no barrier, as a bare adatom. On a flat face a lone one usually lies well above the solid, so the last ligand may leave more easily at a real step or island. A metal atom can also do so with one of the face's O, as at a kink, and in a further run with one halogen. Either can give etching, which may or may not be real. Where DFT's layers of a compound film's own elements, or of Al or Zn, gather into islands, atoms also pass straight between those and the solids, which can speed etching as well as growth, though a step's values are a lone adatom's. Other atoms first have to leave theirs.", "simulation": "Our own mean-field rate equations, with 15 sites a nm² and nothing fitted to measurements, ran from the clean face for up to 100 cycles. Residues can go on building up for thousands, so even a growth that isn't marked as still changing may later fall, or stop. By-products never return, one with a metal, Si or B but no C or H leaves no faster than its vapour pressure in that functional allows (where it isn't also a reactant, and the calculated solids and 100 Pa of O2 can make it up; RPBE's is often many powers of ten above the others', and can give false etching), and the face keeps its structure. In a cycle, residues stay on top and block the face, and a solid that their chemical potentials favour is only noted. The precursor was also run by itself, on the steps that all its cycles on this face share, and once more with its metal's carbides, nitrides, oxides and phosphides free to grow and one atomic layer of the film within reach. Any carbon of its own can also become graphite, with no barrier, in a third such run, and in no other. In those three its own O, and its N except on a nitride, are crowded as its other fragments are. No other solid has a surface of its own, so the model can miss the growth of an oxide that ends a real window. The cycles ended sooner only where they repeated exactly, or were very slow to integrate. Any others are marked as still changing if their deposit varied by over 5% plus 0.005 atoms a nm² in the last 30, unless they swing. A swing's mean can depend on the time steps. The metal and each calculated compound of the film's two elements can grow, with no barrier to nucleation or to mixing, though a bare metal atom reaches a compound only through its pure solid, and one atomic layer of the earlier film can react in each cycle, or in the whole of a reactant's run by itself. Many windows rest on that depth. Si or B that nothing takes up stays adsorbed, so its dose limits itself by assumption. Bare foreign adatoms that are under 1e-20 a site name no solid, unless the face also holds islands of them, or bare carbon chains.", "crowding": "A fragment's binding weakens as in DFT's layers of it, or of one with the same two or more atoms other than H, and steeply beyond the densest, which a small cell can make too sharp for a large ligand. Any other, and NH3, is raised by the layer's spreading pressure times its van der Waals footprint, and if it's volatile by at most its binding. Any attraction in DFT's layers is left out, unless single atoms gather into islands. A gas with a calculated vapour pressure counts as volatile above 1e-4 Pa, a sharp switch that can itself start or stop the growth. Only this cycle's own layers lend their curves, so another cycle on this face may crowd the same fragment differently. A molecule that may lie on top of the layer takes almost no room, so one that evaporates slowly can pile up past a layer. A metal complex's saddle is raised as its reactants are, and any other by the mean of its two sides. There are no hydrogen bonds between unlike species, so NH3 and H2O are hindered too much. In 5678 of our rev-vdW-DF2 calculations of a fragment or a saddle in a layer of another, made after this rule was chosen, the mean rise was 0.52 eV, and 0.80 eV by this rule, whose mean error was 0.50 eV (77% of the rises' mean size). 40% of those layers were of O, CO, Cl or F, and 75% on pure metals. A full layer can jam, since a step's products need their whole size in it, which can give a false lack of growth. Growth can be very sensitive to those sizes: making one residue 7% smaller cut one cycle's a hundredfold, and giving fragments that differ only in H their own sizes, in place of one, moved some onsets by over 200 K, in several functionals alike. The model also assumes that H crowds only H, that bare metal atoms crowd only each other, that a co-reactant's own O, N, halogen, Si, B, Al or Zn species crowd only each other (but for O beside a halide or oxide precursor), and that all the rest crowd each other. In DFT's layers those groups do crowd each other. The assumption stands in for a real layer's defects and for reactions on top of it, so the groups' amounts can add up to more than a real face holds. One further run has a single group. Where a layer was calculated in two cells, and its lone fragment binds more strongly in the wider one than in the narrower, that gain is left out, as is any smaller repulsion."}, "checks_against_measurements": ["This model missed our pass mark against published processes (70% of each outcome right, and temperatures within 50 K, better than guessing their median and 75% in order). So did an earlier version, whose cases guided its changes. It ran at its own doses, on flat faces, and is fitted to no case, but wasn't built blind to any. Growth counted, self-limited or not, at any temperature that the paper tried, unless one foreign solid stayed favoured. The figures are rev-vdW-DF2's. Its new cases are too few for a pass. Of 6 processes that grew the metal, it grew it in 3, but all of those are just old cases with one more dose. In 6 that grew an oxide or a nitride, it grew no metal, but nothing else either. For 7 precursors, its temperatures of decomposition were a mean 219 K from the published ones (42% of the absolute temperature; +162 K with its sign), or 120 K (23%; +40 K) if their carbon can become graphite, against 85 K for guessing their median. Many of the published ones are only upper bounds, and one is disputed. On the old cases, which are no test of the changes, it grew the metal in 19 of the 24 that did (RPBE in 4, and rev-vdW-DF2 in 2 if every adsorbate crowds every other), and wrongly in 3 of the 11 that didn't. It was off by 78 K (16%; +58 K) in 18 lowest reported temperatures of growth, against 47 K for guessing, and by 267 K (50%; +255 K) in 8 of decomposition, or 126 K (24%; +37 K) with graphite, against 86 K. Temperatures outside 50 to 650 °C count as those ends, and without graphite 9 of the 15 precursors didn't decompose below 650 °C. Most of the processes that grew the metal burn the ligands of Ru, Rh or Ir, and none confirms the model's growth from a chloride, or of a silicide or an aluminide.", "Against the tabulated enthalpies of 26 whole reactions of 12 precursors (halides, carbonyls and RuO₄), for each molecule of precursor, the mean absolute error was 1.57 eV (47% of the mean size) in rev-vdW-DF2, 1.59 (47%) in r²SCAN+rVV10, 1.94 (57%) in optB88-vdW and 1.76 (52%) in RPBE. Every one was too far uphill in every method, so the methods' spread doesn't show this error. VASP repeated three of them in all but RPBE, and was a further 0.05 to 0.36 eV uphill (2% to 13% of the error). In rev-vdW-DF2, 93 differences between them of over 0.3 eV (5.1 on average) were 15% off, and 95% had the right sign. So rev-vdW-DF2 missed our pass mark (0.5 eV and 15%). For 3 that burn two precursors' ligands, the mean absolute error was 5.53 eV (8.9% of the mean size) in rev-vdW-DF2, 4.46 (7.1%) in r²SCAN+rVV10, 5.67 (9.1%) in optB88-vdW and 4.88 (7.8%) in RPBE. So rev-vdW-DF2 missed our pass mark (the same).", "Against 15 barriers of small molecules on Ru, Rh, Ir and NiAl, derived from measurements (three are those of functionals that match molecular beams, one of them RPBE), the mean absolute error was 0.41 eV (46% of the mean size) in rev-vdW-DF2, 0.50 (55%) in r²SCAN+rVV10, 0.35 (39%) in optB88-vdW and 0.16 (18%) in RPBE. On average rev-vdW-DF2 put the 7 from the gas 0.56 eV (77%) too low, the 5 splittings on the surface 0.29 eV (31%) too low and the 3 recombinations 0.28 eV (22%) too high. In rev-vdW-DF2, 29 differences between them of over 0.2 eV (0.87 on average) were 58% off, and 86% had the right sign. So rev-vdW-DF2 missed our pass mark (0.2 eV and 25%, with differences under 50% off and 85% right in sign). RPBE met it. Trends between faces are barely tested. No measured case had a halogen, a precursor or a large ligand, or was on Mo or a silicide.", "Against 9 binding energies of H, O and small molecules on Ru, Rh and Ir, derived from measurements, the mean absolute error was 0.33 eV (29% of the mean size) in rev-vdW-DF2, 0.49 (43%) in r²SCAN+rVV10, 0.33 (29%) in optB88-vdW and 0.29 (25%) in RPBE. In rev-vdW-DF2, all of them were too strong. RPBE's error is mostly that of NH₃ and two alkanes, which it binds too weakly or not at all. In rev-vdW-DF2, 7 differences between them of over 0.2 eV (0.61 on average) were 25% off, and 100% had the right sign. So rev-vdW-DF2 missed our pass mark (0.2 eV and 25%, with differences under 50% off and 85% right in sign). Trends between faces are barely tested. No measured case had a halogen, a precursor or a large ligand, or was on Mo or a compound."], "this_network": {"fragments": 70, "steps": {"with a saddle": 99, "with no saddle on their lowest proposed path": 2, "with an estimated top": 3}, "layers": 13}, "how_steps_are_given": "Each functional's list is the reaction energy and the barrier (electronic, in eV), and log10 of the rate constant per second at 200, 300 and 400 °C. All are for the bare face, and count from reactants that lie apart, so crowding changes them. A rate is the constant times each reactant's coverage, and a landing's is for one site at its dose's pressure. The bonds and the prefactor are rev-vdW-DF2's, and the prefactor goes with the electronic barrier at 300 °C. The lists of fastest steps rank only scissions, chosen transfers and desorption, and not additions or most other reverse steps, which may be faster.", "cycle": {"simulation": "rev-vdW-DF2's at 550 °C", "outcome": "self-limited growth, off the film's composition, with solid C favoured", "its last cycle's balance for each Ni atom, to two figures, without traces but with side reactions, which an endless supply of gas can make huge": "Ni(CH2CHCH2)Cp(g) + 0.67 Si3H8(g) → NiSi2(s) + 4 C2H2(g) + 3.6 H2(g)", "route": "One closed route along that cycle's net flows, for one unit of NiSi2. Others run beside it, so its net reaction needn't be the balance.", "net": {"reaction": "Ni(CH2CHCH2)Cp(g) + 2/3 Si3H8(g) → NiSi2(s) + 4 C2H2(g) + 11/3 H2(g)", "electronic energy, and free energy at 200, 300 and 400 °C with each gas at 1 bar, in eV": {"rev-vdW-DF2": [6.66, 2.2, 1.4, 0.59], "r²SCAN+rVV10": [7.17, 2.71, 1.91, 1.1], "optB88-vdW": [6.67, 2.21, 1.41, 0.59], "RPBE": [6.42, 1.96, 1.16, 0.34]}, "agreement": "The functionals agree on the sign at 300 °C, where they differ by up to 0.75 eV, or 51% of its mean size.", "by_other_methods": {"about": "Enthalpy at 298 K, partly from measurement. The gases and the solid's free atoms are in each method, in Gaussians, with rev-vdW-DF2's vibrations. The atoms condense by their elements' measured enthalpies of sublimation (CRC Handbook, 2000), and a compound forms from its elements in rev-vdW-DF2. It has no spin–orbit coupling, whose lowering of a heavy atom would put deposition further downhill. No rate or simulation uses it. Against the tabulated enthalpies of 12 reductions of gaseous halides and oxides by H₂, the mean absolute error was 0.46 eV (20% of the mean size) in ωB97M-V, 0.55 (23%) in ωB97M(2) and 0.35 (15%) in CCSD(T). So ωB97M-V missed our pass mark (0.5 eV and 15%). On the 26 reactions by which the slabs' methods were checked, the mean absolute error was 0.72 eV (21% of the mean size) in ωB97M-V, 0.85 (25%) in ωB97M(2) and 0.32 (9.4%) in CCSD(T). On the 3 that burn ligands, the mean absolute error was 1.68 eV (2.7% of the mean size) in ωB97M-V, 1.68 (2.7%) in ωB97M(2) and 0.32 (2.1%) in CCSD(T) (on the 1 that gave a value). No scored case had Rh or Ir. The double hybrid ωB97M(2) can break down on Ni and Co complexes: it gives 4.0 eV for Ni(CO)4 → Ni + 4 CO, over twice CCSD(T)'s 1.9. No scored case had Co.", "enthalpy_at_25_°C_eV": {"CCSD(T)": 5.66, "ωB97M-V": 5.16, "ωB97M(2)": 6.93}}}, "doses": [{"dose": "Ni(CH2CHCH2)Cp", "sum": "Ni(CH2CHCH2)Cp(g) + 2 Si* → NiSi2(s) + cyclo[CCCHCHCH]* + 3/2 C2H2(g) + 2 H2(g)", "steps": [{"step": "Ni(CH2CHCH2)Cp(g) → Ni(CH2CHCH2)(Cp)*", "rev-vdW-DF2": [-3.25, 0.0, 3.8, 3.8, 3.7], "r²SCAN+rVV10": [-3.56, 0.0, 3.8, 3.8, 3.7], "optB88-vdW": [-3.1, 0.0, 3.8, 3.8, 3.7], "RPBE": [-1.29, 0.0, 3.8, 3.8, 3.7]}, {"step": "Ni(CH2CHCH2)(Cp)* → Ni(CH2CHCH)(Cp)* + H*", "rev-vdW-DF2": [0.17, 0.45, 9.5, 10.0, 10.4], "r²SCAN+rVV10": [0.12, 0.44, 9.6, 10.1, 10.5], "optB88-vdW": [0.26, 0.53, 8.6, 9.3, 9.8], "RPBE": [0.23, 0.53, 8.6, 9.3, 9.8], "bonds_at_the_saddle": "C–H 1.66 Å", "log10_prefactor": 14.0}, {"step": "Ni(CH2CHCH)(Cp)* → Ni(Cp)* + CH2CHCH*", "rev-vdW-DF2": [0.05, 0.38, 9.3, 10.0, 10.5], "r²SCAN+rVV10": [0.09, 0.4, 9.1, 9.9, 10.4], "optB88-vdW": [-0.05, 0.37, 9.4, 10.1, 10.6], "RPBE": [-0.13, 0.35, 9.7, 10.3, 10.8], "bonds_at_the_saddle": "Ni–C 2.66 Å", "log10_prefactor": 13.4}, {"step": "Ni(Cp)* → Ni* + (Cp)*", "rev-vdW-DF2": [0.34, 0.6, 6.6, 7.8, 8.6], "r²SCAN+rVV10": [0.47, 0.65, 6.0, 7.3, 8.2], "optB88-vdW": [0.32, 0.58, 6.8, 7.9, 8.7], "RPBE": [0.31, 0.54, 7.2, 8.2, 9.0], "bonds_at_the_saddle": "Ni–C 2.86 Å", "log10_prefactor": 13.0}, {"step": "(Cp)* → cyclo[CCHCHCHCH]* + H*", "rev-vdW-DF2": [0.65, 1.02, 2.5, 4.3, 5.6], "r²SCAN+rVV10": [0.5, 0.87, 4.2, 5.7, 6.7], "optB88-vdW": [0.74, 1.11, 1.6, 3.5, 4.9], "RPBE": [0.62, 1.07, 2.0, 3.9, 5.2], "bonds_at_the_saddle": "C–H 1.82 Å", "log10_prefactor": 13.3}, {"step": "cyclo[CCHCHCHCH]* → cyclo[CCCHCHCH]* + H*", "rev-vdW-DF2": [0.2, 0.76, 6.9, 8.1, 8.9], "r²SCAN+rVV10": [0.19, 0.83, 6.1, 7.4, 8.3], "optB88-vdW": [0.21, 0.79, 6.6, 7.8, 8.7], "RPBE": [0.29, 0.81, 6.4, 7.7, 8.5], "bonds_at_the_saddle": "C–H 1.85 Å", "log10_prefactor": 14.8}, {"step": "CH2CHCH* → CHCHCH* + H*", "rev-vdW-DF2": [0.05, 0.55, 8.5, 9.3, 9.8], "r²SCAN+rVV10": [-0.02, 0.56, 8.3, 9.1, 9.7], "optB88-vdW": [0.14, 0.6, 7.9, 8.8, 9.5], "RPBE": [0.14, 0.66, 7.2, 8.3, 9.0], "bonds_at_the_saddle": "C–H 1.71 Å", "log10_prefactor": 14.1}, {"step": "CHCHCH* → CHCHC* + H*", "rev-vdW-DF2": [0.21, 0.65, 7.5, 8.5, 9.3], "r²SCAN+rVV10": [0.17, 0.62, 7.8, 8.8, 9.4], "optB88-vdW": [0.32, 0.76, 6.3, 7.5, 8.4], "RPBE": [0.3, 0.79, 6.0, 7.2, 8.2], "bonds_at_the_saddle": "C–H 1.74 Å", "log10_prefactor": 14.2}, {"step": "CHCHC* → CHC* + CH*", "rev-vdW-DF2": [1.14, 1.95, -6.1, -2.6, -0.1], "r²SCAN+rVV10": [1.21, 1.99, -6.6, -3.0, -0.5], "optB88-vdW": [1.05, 1.92, -5.8, -2.3, 0.1], "RPBE": [1.13, 2.0, -6.6, -3.0, -0.5], "bonds_at_the_saddle": "C–C 2.08 Å", "log10_prefactor": 14.5}, {"step": "CH* → C* + H*", "rev-vdW-DF2": [0.66, 1.14, 2.7, 4.7, 6.0], "r²SCAN+rVV10": [0.6, 1.11, 3.1, 5.0, 6.3], "optB88-vdW": [0.8, 1.27, 1.4, 3.6, 5.1], "RPBE": [0.64, 1.18, 2.4, 4.4, 5.8], "bonds_at_the_saddle": "C–H 1.90 Å", "log10_prefactor": 14.7}, {"step": "2 C* → C2*", "times": "1/2", "rev-vdW-DF2": [-1.12, 1.1, 1.5, 3.5, 5.0], "r²SCAN+rVV10": [-0.98, 1.32, -0.9, 1.6, 3.3], "optB88-vdW": [-1.23, 1.04, 2.2, 4.1, 5.4], "RPBE": [-1.25, 1.0, 2.6, 4.4, 5.7], "bonds_at_the_saddle": "C–C 2.20 Å", "log10_prefactor": 13.2}, {"step": "C2* + H* → CHC*", "times": "1/2", "rev-vdW-DF2": [-0.34, 0.51, 7.5, 8.5, 9.2], "r²SCAN+rVV10": [-0.3, 0.52, 7.5, 8.4, 9.1], "optB88-vdW": [-0.47, 0.52, 7.4, 8.4, 9.1], "RPBE": [-0.39, 0.58, 6.8, 7.9, 8.7], "bonds_at_the_saddle": "C–H 1.72 Å", "log10_prefactor": 13.0}, {"step": "CHC* + H* → C2H2*", "times": "3/2", "rev-vdW-DF2": [-0.55, 0.5, 7.0, 7.9, 8.5], "r²SCAN+rVV10": [-0.6, 0.5, 6.9, 7.8, 8.5], "optB88-vdW": [-0.57, 0.58, 6.1, 7.2, 7.9], "RPBE": [-0.5, 0.65, 5.4, 6.6, 7.4], "bonds_at_the_saddle": "C–H 1.88 Å", "log10_prefactor": 12.3}, {"step": "C2H2* → C2H2(g)", "times": "3/2", "rev-vdW-DF2": [2.09, 2.09, -4.4, -0.6, 2.0], "r²SCAN+rVV10": [2.37, 2.37, -7.4, -3.2, -0.2], "optB88-vdW": [1.97, 1.97, -3.1, 0.4, 2.9], "RPBE": [1.43, 1.43, 2.6, 5.2, 6.9], "log10_prefactor": 17.7}, {"step": "2 H* → H2*", "times": "2", "rev-vdW-DF2": [-0.04, 0.4, 9.3, 10.1, 10.7], "r²SCAN+rVV10": [-0.05, 0.37, 9.7, 10.4, 10.9], "optB88-vdW": [-0.09, 0.4, 9.4, 10.2, 10.7], "RPBE": [-0.01, 0.47, 8.7, 9.6, 10.2], "bonds_at_the_saddle": "H–H 1.59 Å", "log10_prefactor": 13.7}, {"step": "H2* → H2(g)", "times": "2", "rev-vdW-DF2": [0.58, 0.58, 9.0, 9.9, 10.6], "r²SCAN+rVV10": [0.73, 0.73, 7.4, 8.6, 9.5], "optB88-vdW": [0.52, 0.52, 9.7, 10.5, 11.1], "RPBE": [0.37, 0.37, 11.2, 11.7, 12.1], "log10_prefactor": 15.0}, {"step": "Ni* → Ni(s)", "reaction_energy_eV": {"rev-vdW-DF2": -0.06, "r²SCAN+rVV10": -0.2, "optB88-vdW": -0.02, "RPBE": 0.08}}, {"step": "1/2 Ni(s) + Si* → 1/2 NiSi2(s)", "times": "2", "reaction_energy_eV": {"rev-vdW-DF2": -0.05, "r²SCAN+rVV10": -0.16, "optB88-vdW": -0.03, "RPBE": 0.04}}]}, {"dose": "Si3H8", "sum": "2/3 Si3H8(g) + cyclo[CCCHCHCH]* → 5/2 C2H2(g) + 5/3 H2(g) + 2 Si*", "steps": [{"step": "Si3H8(g) → Si3H8*", "times": "2/3", "rev-vdW-DF2": [-3.5, 0.0, 4.9, 4.9, 4.8], "r²SCAN+rVV10": [-3.94, 0.0, 4.9, 4.9, 4.8], "optB88-vdW": [-3.22, 0.0, 4.9, 4.9, 4.8], "RPBE": [-2.22, 0.0, 4.9, 4.9, 4.8]}, {"step": "cyclo[CCCHCHCH]* → CHCHCHCC*", "rev-vdW-DF2": [0.79, 1.3, -0.2, 2.1, 3.8], "r²SCAN+rVV10": [0.66, 1.32, -0.5, 1.9, 3.6], "optB88-vdW": [0.82, 1.32, -0.4, 1.9, 3.6], "RPBE": [0.89, 1.35, -0.7, 1.7, 3.4], "bonds_at_the_saddle": "C–C 2.10 Å", "log10_prefactor": 13.5}, {"step": "CHCHCHCC* → CHCHCH* + C2*", "rev-vdW-DF2": [0.35, 1.33, -0.2, 2.1, 3.8], "r²SCAN+rVV10": [0.33, 1.47, -1.8, 0.8, 2.7], "optB88-vdW": [0.4, 1.34, -0.3, 2.0, 3.7], "RPBE": [0.22, 1.22, 0.9, 3.1, 4.6], "bonds_at_the_saddle": "C–C 2.08 Å", "log10_prefactor": 13.8}, {"step": "Si3H8* → SiH3SiH2SiH2* + H*, with no saddle by assumption", "times": "2/3", "note": "Many starts of Si3H8* fell apart as they relaxed on the learned potential PET-MAD, so the simulation lets it split and rejoin with no saddle, beside any path that has one. DFT didn't test that.", "reaction_energy_eV": {"rev-vdW-DF2": -0.68, "r²SCAN+rVV10": -0.74, "optB88-vdW": -0.48, "RPBE": -0.65}}, {"step": "SiH3SiH2SiH2* → SiH2SiH2* + SiH3*", "times": "2/3", "rev-vdW-DF2": [-0.64, 0.18, 10.9, 11.2, 11.4], "r²SCAN+rVV10": [-0.84, 0.11, 11.6, 11.8, 11.9], "optB88-vdW": [-0.59, 0.23, 10.3, 10.7, 11.0], "RPBE": [-0.49, 0.28, 9.8, 10.3, 10.6], "bonds_at_the_saddle": "Si–Si 3.46 Å", "log10_prefactor": 12.7}, {"step": "CHCHCH* → CHCHC* + H*", "values": "as above"}, {"step": "SiH2SiH2* → 2 SiH2*", "times": "2/3", "rev-vdW-DF2": [0.06, 0.53, 7.5, 8.4, 9.1], "r²SCAN+rVV10": [-0.06, 0.48, 7.9, 8.8, 9.4], "optB88-vdW": [0.18, 0.58, 7.0, 8.0, 8.8], "RPBE": [0.16, 0.58, 7.0, 8.0, 8.8], "bonds_at_the_saddle": "Si–Si 2.90 Å", "log10_prefactor": 13.1}, {"step": "CHCHC* → CHC* + CH*", "values": "as above"}, {"step": "SiH3* → SiH2* + H*", "times": "2/3", "rev-vdW-DF2": [0.37, 0.37, 9.9, 10.5, 11.0], "r²SCAN+rVV10": [0.43, 0.43, 9.4, 10.1, 10.7], "optB88-vdW": [0.39, 0.41, 9.6, 10.3, 10.8], "RPBE": [0.35, 0.37, 9.9, 10.5, 11.0], "bonds_at_the_saddle": "Si–H 2.37 Å", "log10_prefactor": 13.8}, {"step": "SiH2* → SiH* + H*", "times": "2", "rev-vdW-DF2": [0.03, 0.34, 10.3, 10.8, 11.2], "r²SCAN+rVV10": [0.02, 0.41, 9.5, 10.2, 10.7], "optB88-vdW": [0.06, 0.37, 9.9, 10.5, 10.9], "RPBE": [-0.06, 0.3, 10.6, 11.1, 11.5], "bonds_at_the_saddle": "Si–H 2.30 Å", "log10_prefactor": 13.8}, {"step": "SiH* → Si* + H*", "times": "2", "rev-vdW-DF2": [-0.02, 0.22, 11.4, 11.7, 12.0], "r²SCAN+rVV10": [0.17, 0.29, 10.7, 11.1, 11.5], "optB88-vdW": [0.01, 0.29, 10.7, 11.2, 11.5], "RPBE": [-0.05, 0.37, 9.9, 10.5, 10.9], "bonds_at_the_saddle": "Si–H 1.91 Å", "log10_prefactor": 13.7}, {"step": "CH* → C* + H*", "values": "as above"}, {"step": "2 C* → C2*", "times": "1/2", "values": "as above"}, {"step": "C2* + H* → CHC*", "times": "3/2", "values": "as above"}, {"step": "CHC* + H* → C2H2*", "times": "5/2", "values": "as above"}, {"step": "C2H2* → C2H2(g)", "times": "5/2", "values": "as above"}, {"step": "2 H* → H2*", "times": "5/3", "values": "as above"}, {"step": "H2* → H2(g)", "times": "5/3", "values": "as above"}]}]}, "competing_reactions": {"fastest_steps_of_each_reactant_and_ligand": {"Ni(CH2CHCH2)(Cp)*": [{"step": "Ni(CH2CHCH2)(Cp)* → Ni(CH2CHCH2)* + (Cp)*", "rev-vdW-DF2": [-0.08, 0.27, 10.8, 11.3, 11.7], "r²SCAN+rVV10": [-0.08, 0.26, 11.0, 11.4, 11.7], "optB88-vdW": [-0.08, 0.28, 10.7, 11.2, 11.6], "RPBE": [-0.21, 0.19, 11.7, 12.1, 12.3], "bonds_at_the_saddle": "Ni–C 3.15 Å", "log10_prefactor": 13.7}, {"step": "Ni(CH2CHCH2)(Cp)* → Ni(Cp)* + CH2CHCH2*", "rev-vdW-DF2": [-0.4, 0.18, 11.0, 11.3, 11.6], "r²SCAN+rVV10": [-0.34, 0.22, 10.6, 11.0, 11.3], "optB88-vdW": [-0.49, 0.14, 11.4, 11.7, 11.9], "RPBE": [-0.64, 0.14, 11.4, 11.6, 11.9], "bonds_at_the_saddle": "Ni–C 2.07 Å", "log10_prefactor": 12.9}, {"step": "Ni(CH2CHCH2)(Cp)* → Ni(CH2CHCH)(Cp)* + H*", "values": "as above"}, {"step": "Ni(CH2CHCH2)(Cp)* → Ni(CH2CHCH2)Cp(g)", "rev-vdW-DF2": [3.25, 3.25, -15.7, -9.7, -5.5], "r²SCAN+rVV10": [3.56, 3.56, -19.0, -12.4, -7.8], "optB88-vdW": [3.1, 3.1, -14.1, -8.4, -4.4], "RPBE": [1.29, 1.29, 5.2, 7.6, 9.2], "log10_prefactor": 18.9}], "Si3H8*": [{"step": "Si3H8* → SiH3SiH2* + SiH3*", "note": "Its lowest proposed path had no saddle. Any further barrier is the height of a pose on that path over the lowest one.", "rev-vdW-DF2": [-1.29, 0.0, 13.0, 13.1, 13.1], "r²SCAN+rVV10": [-1.56, 0.0, 13.0, 13.1, 13.1], "optB88-vdW": [-1.07, 0.0, 13.0, 13.1, 13.1], "RPBE": [-1.13, 0.0, 13.0, 13.1, 13.1], "log10_prefactor": 13.1}, {"step": "Si3H8* → SiH3SiH2SiH2* + H*", "rev-vdW-DF2": [-0.68, 0.02, 13.0, 13.1, 13.1], "r²SCAN+rVV10": [-0.74, 0.02, 13.0, 13.1, 13.1], "optB88-vdW": [-0.48, 0.03, 12.9, 13.0, 13.0], "RPBE": [-0.65, 0.03, 13.0, 13.0, 13.0], "bonds_at_the_saddle": "Si–H 2.10 Å", "log10_prefactor": 13.3}, {"step": "Si3H8* → SiH3SiHSiH3* + H*", "rev-vdW-DF2": [-0.78, 0.49, 8.8, 9.7, 10.3], "r²SCAN+rVV10": [-0.99, 0.52, 8.5, 9.4, 10.1], "optB88-vdW": [-0.46, 0.48, 8.9, 9.8, 10.4], "RPBE": [-0.66, 0.29, 10.9, 11.4, 11.8], "bonds_at_the_saddle": "Si–H 2.59 Å", "log10_prefactor": 14.0}, {"step": "Si3H8* → Si3H8(g)", "rev-vdW-DF2": [3.5, 3.5, -18.2, -11.7, -7.2], "r²SCAN+rVV10": [3.94, 3.94, -22.9, -15.6, -10.5], "optB88-vdW": [3.22, 3.22, -15.2, -9.2, -5.1], "RPBE": [2.22, 2.22, -4.6, -0.5, 2.4], "log10_prefactor": 19.0}], "CH2CHCH2*": [{"step": "CH2CHCH2* → CH2CHCH* + H*", "rev-vdW-DF2": [0.63, 0.92, 4.5, 5.9, 7.0], "r²SCAN+rVV10": [0.54, 0.92, 4.5, 5.9, 7.0], "optB88-vdW": [0.7, 0.98, 3.8, 5.3, 6.5], "RPBE": [0.73, 1.1, 2.5, 4.3, 5.6], "bonds_at_the_saddle": "C–H 1.99 Å", "log10_prefactor": 14.0}, {"step": "CH2CHCH2* → CH2CCH2* + H*", "rev-vdW-DF2": [0.74, 1.2, 1.6, 3.5, 4.9], "r²SCAN+rVV10": [0.72, 1.16, 2.0, 3.9, 5.2], "optB88-vdW": [0.85, 1.36, -0.1, 2.1, 3.7], "RPBE": [0.84, 1.43, -0.9, 1.5, 3.1], "bonds_at_the_saddle": "C–H 1.89 Å", "log10_prefactor": 14.1}, {"step": "CH2CHCH2* → CH2CH* + CH2*", "rev-vdW-DF2": [0.84, 1.21, 0.1, 2.2, 3.8], "r²SCAN+rVV10": [0.72, 1.18, 0.4, 2.5, 4.0], "optB88-vdW": [0.83, 1.28, -0.6, 1.6, 3.3], "RPBE": [0.9, 1.32, -1.1, 1.3, 2.9], "bonds_at_the_saddle": "C–C 2.10 Å", "log10_prefactor": 12.9}], "(Cp)*": [{"step": "(Cp)* → cyclo[CCHCHCHCH]* + H*", "values": "as above"}, {"step": "(Cp)* → CHCHCHCHCH*", "rev-vdW-DF2": [0.86, 1.07, 1.0, 2.9, 4.3], "r²SCAN+rVV10": [0.86, 1.11, 0.6, 2.6, 4.0], "optB88-vdW": [0.87, 1.1, 0.7, 2.7, 4.1], "RPBE": [0.92, 1.13, 0.4, 2.4, 3.9], "bonds_at_the_saddle": "C–C 2.09 Å", "log10_prefactor": 12.4}]}, "the_precursor_alone": {"about": "One dose and purge of the precursor on the clean face at 400 °C, in rev-vdW-DF2's simulation.", "gases_given_off_less_taken_up_per_nm2": {"H2(g)": 5.1, "Ni(CH2CHCH2)Cp(g)": -2.6, "CpH(g)": 0.13, "CH3CHCH2(g)": 0.086}, "left_on_each_nm2": {"CHCHC*": 2.2, "cyclo[CCCHCHCH]*": 1.6, "Ni*": 1.5, "cyclo[CH(Si)CHCHCHCH]*": 0.99}, "one_of_its_routes": "Ni(CH2CHCH2)Cp(g) → Ni* + cyclo[CCCHCHCH]* + CHCHC* + 5/2 H2(g)", "steps": [{"step": "Ni(CH2CHCH2)Cp(g) → Ni(CH2CHCH2)(Cp)*", "values": "as above"}, {"step": "Ni(CH2CHCH2)(Cp)* → Ni(CH2CHCH)(Cp)* + H*", "values": "as above"}, {"step": "Ni(CH2CHCH)(Cp)* → Ni(Cp)* + CH2CHCH*", "values": "as above"}, {"step": "Ni(Cp)* → Ni(cyclo[CCHCHCHCH])* + H*", "rev-vdW-DF2": [0.58, 0.79, 6.1, 7.2, 8.1], "r²SCAN+rVV10": [0.54, 0.74, 6.5, 7.6, 8.4], "optB88-vdW": [0.72, 0.96, 4.2, 5.8, 6.8], "RPBE": [0.68, 0.96, 4.2, 5.7, 6.8], "bonds_at_the_saddle": "C–H 1.91 Å", "log10_prefactor": 14.2}, {"step": "Ni(cyclo[CCHCHCHCH])* → Ni* + cyclo[CCHCHCHCH]*", "rev-vdW-DF2": [0.41, 0.71, 4.7, 6.1, 7.0], "r²SCAN+rVV10": [0.43, 0.78, 4.0, 5.4, 6.5], "optB88-vdW": [0.34, 0.64, 5.4, 6.7, 7.5], "RPBE": [0.25, 0.64, 5.5, 6.7, 7.6], "bonds_at_the_saddle": "Ni–C 3.31 Å", "log10_prefactor": 12.3}, {"step": "cyclo[CCHCHCHCH]* → cyclo[CCCHCHCH]* + H*", "values": "as above"}, {"step": "CH2CHCH* → CHCHCH* + H*", "values": "as above"}, {"step": "CHCHCH* → CHCHC* + H*", "values": "as above"}, {"step": "2 H* → H2*", "times": "5/2", "values": "as above"}, {"step": "H2* → H2(g)", "times": "5/2", "values": "as above"}]}, "by_thermodynamics": {"about": "Each reactant's most favourable overall reaction by itself or with the film, whatever its rate, among the calculated solids and this network's gases, by rev-vdW-DF2's free energy at 300 °C.", "Ni(CH2CHCH2)Cp": {"reaction": "12/7 Ni2Si(s) + Ni(CH2CHCH2)Cp(g) → 1/7 Ni31Si12(s) + 11/2 C(s) + 5/2 CH4(g)", "electronic energy, and free energy at 200, 300 and 400 °C with each gas at 1 bar, in eV": {"rev-vdW-DF2": [-4.57, -5.32, -5.46, -5.59], "r²SCAN+rVV10": [-4.67, -5.41, -5.55, -5.68], "optB88-vdW": [-4.69, -5.43, -5.57, -5.7], "RPBE": [-3.77, -4.51, -4.65, -4.78]}, "agreement": "The functionals agree on the sign at 300 °C, where they differ by up to 0.92 eV, or 17% of its mean size."}, "Si3H8": {"reaction": "3 Ni2Si(s) + Si3H8(g) → 6 NiSi(s) + 4 H2(g)", "electronic energy, and free energy at 200, 300 and 400 °C with each gas at 1 bar, in eV": {"rev-vdW-DF2": [-1.95, -3.32, -3.57, -3.83], "r²SCAN+rVV10": [-1.71, -3.09, -3.33, -3.59], "optB88-vdW": [-1.64, -3.01, -3.25, -3.51], "RPBE": [-1.15, -2.53, -2.77, -3.03]}, "agreement": "The functionals agree on the sign at 300 °C, where they differ by up to 0.80 eV, or 25% of its mean size."}}, "decomposition_in_the_gas": {"method": "Single points in Gaussian bases in our DFT code, on PBE0-D3(BJ) structures, for the single steps that a search with the learned potential OrbMol-v2 found likeliest. Saddles have transition-state theory's rates, and bonds that break without one a ceiling, from rejoining at every collision. The rates are for 10 Pa of the vapour in 100 Pa of N2, and are forward ones alone, so less is lost where the products rejoin. Surfaces, chains and routes of several steps aren't counted, and can be far faster. Against 5 measured rates of silanes' and aluminium alkyls' eliminations at high pressure, the rates were off by a mean factor of 18.1 in ωB97M-V, 19.8 in PBE0-D3(BJ) and 86.0 in r²SCAN-D4. As free-energy barriers, in ωB97M-V, 8 differences between them of over 0.2 eV (0.68 on average) were 29% off, and 100% had the right sign. So ωB97M-V missed our pass mark (tenfold, with differences under 50% off and 85% right in sign). No transition metal's rate was checked, nor the slowing at low pressure. These rates aren't in the simulation.", "Ni(CH2CHCH2)Cp": {"fastest_at_400_°C": "Ni(CH2CHCH2)Cp → NiHCp + CH2CCH2", "doubts": ["Some of these results are doubtful; see the notes after them."], "log10 of a ceiling on the calculated channels' forward rate per second at 200, 300 and 400 °C": {"ωB97M-V": [-7.3, -2.6, 0.7], "PBE0-D3(BJ)": [-8.6, -3.6, -0.2], "r²SCAN-D4": [-12.4, -6.8, -2.9], "ωB97M(2)": [-23.1, -15.6, -10.4], "CCSD(T)": [-15.0, -8.9, -4.7]}, "notes_on_the_results": {"doubts": ["The fastest channel, Ni(CH2CHCH2)Cp → NiHCp + CH2CCH2, needs a change of spin, so its real rate may be lower by many powers of ten.", "ωB97M-V's energy of Ni(CH2CHCH2)Cp → NiHCp + CH2CCH2 is 70 kJ/mol below CCSD(T)'s 337 (both electronic), so the main value is unsure.", "The energy of Ni(CH2CHCH2)Cp → NiHCp + CH2CCH2 by ωB97M(2) lies 97 kJ/mol outside the other functionals' 267 to 313 (all electronic). Either side may be wrong."]}}, "Si3H8": {"fastest_at_400_°C": "Si3H8 → SiH3SiH + SiH4", "log10 of a ceiling on the calculated channels' forward rate per second at 200, 300 and 400 °C": {"ωB97M-V": [-6.4, -2.3, 0.6], "PBE0-D3(BJ)": [-8.8, -4.2, -1.2], "r²SCAN-D4": [-8.9, -4.2, -1.1], "ωB97M(2)": [-6.9, -2.7, 0.2], "CCSD(T)": [-7.0, -2.7, 0.2]}}}}, "simulated_growth": {"about": "Simulated every 25 °C. Growth is the metal's atoms a nm² in the last cycle, and counts from 0.15. It's unlimited, as in chemical vapour deposition, if it's over 30 or if a dose of the precursor by itself still deposits over a quarter as much after 200 to 1,900 s of it, on the shared steps, which lack any traps or routes that this cycle's add. That deposit may then still be changing, by tenfold or more. What one reactant deposits otherwise is named at about that share, and etching is a net loss of the metal. Such rates assume an endless supply of gas. Self-limited growth needn't be saturated, since the cycle may clear the residues that stop a reactant by itself. A window is where growth is self-limited, the metal's share of the deposit is within 9 at.% of the film's, the precursor doesn't go on depositing with its residues, and no foreign solid is named. One is named only if it's favoured at the end of every dose (in unlimited growth, of the precursor's), among the elements and the incomplete set of compounds, nearly all binary, that were calculated. The face also has to hold over one atom a nm² of each of its foreign elements, even if only in whole ligands, so a solid may be favoured within a window too. Of several, the one that gains most for each of its atoms is named, though another may be more stable. All four functionals put every checked deposition from a halide, a carbonyl or RuO4 too far uphill, by about half of its enthalpy's mean size, so a lack of growth, or etching, may be false even where they agree.", "doubt": "Any metal from the precursor by itself grows at this compound face's rates, though it would soon cover the face, so such growth may be false. As the precursor lands, a ligand already lets go of much of its hold on the metal, so its binding includes that, and its first barriers aren't those of the whole molecule. Whether a search finds such a form is partly chance, and can make similar precursors' binding differ by over 2 eV. The precursor's carbon has no sink in the model's main runs, so any that stays shuts the face, and limits the growth by assumption. A lack of deposition by the precursor alone, or a window's upper end, is therefore no sign that it's stable. In the other limit, if its carbon can also become graphite with no barrier, which may be too easy, the precursor alone first goes on depositing at 475 °C in rev-vdW-DF2. Only bare C atoms and chains become graphite, so any other fragments can jam the face, and delay that by over 100 K. Near or below the simulated amounts of Si*, DFT's layers rebuild the face or react, so their saturation is unsure, and a real face may go on reacting.", "rev-vdW-DF2": {"outcomes": {"50 to 525 °C": "no growth of Ni2Si, with solid C favoured", "550 °C": "self-limited growth, off the film's composition, with solid C favoured", "575 to 650 °C": "no growth of Ni2Si, with solid C favoured"}, "°C": [100, 150, 200, 250, 300, 350, 400], "Ni in a cycle": [0, 0, 0, 0, 0, 0, 0], "Si in a cycle": [0, 0, 0, 0, 0, 0, 0], "Ni from the precursor alone, with no sink for its carbon": [0.011, 0, 0, 0, 0, 0, 0], "Ni from the precursor alone, if its residues can form solids, and its carbon graphite, with no barrier": [0.011, 0, 0, 0, 0, 0, 0.0099], "still_changing_in_the_last_cycle": "50 to 75 and 625 °C", "earlier_cycles_that_did_grow_where_the_last_doesn't,_if_ten_or_more": {"50 °C": 16}, "C left in broken ligands by its first dose": [12, 15, 18, 19, 19, 20, 20], "at_400_°C_where_the_cycles_give_no_growth": {"left_on_each_nm2": {"Si*": 15, "cyclo[CCCHCHCH]*": 3.8, "C2*": 0.23}, "most_limiting_step": "None was found within a few cycles, but making CHC* + H* → C2H2* ten times faster both ways helps later. Over the last 20 of 200 more cycles the mean growth is 0.00031 with that haste, and 3.9e-05 without. No other step was followed so long."}}, "r²SCAN+rVV10": {"outcomes": {"50 °C": "self-limited growth, off the film's composition", "75 °C": "no growth of Ni2Si", "100 °C": "no growth of Ni2Si, with solid SiC favoured", "125 to 500 °C": "no growth of Ni2Si, with solid C favoured", "525 to 650 °C": "self-limited growth, off the film's composition, with solid C favoured"}, "°C": [100, 150, 200, 250, 300, 350, 400], "Ni in a cycle": [0, 0, 0, 0, 0, 0, 0], "Si in a cycle": [0, 0, 0, 0, 0, 0, 0], "Ni from the precursor alone, with no sink for its carbon": [0.0058, 0, 0, 0, 0, 0, 0], "Ni from the precursor alone, if its residues can form solids, and its carbon graphite, with no barrier": [0.0058, 0, 0, 0, 0, 0, 0.011], "still_changing_in_the_last_cycle": "50 °C", "earlier_cycles_that_did_grow_where_the_last_doesn't,_if_ten_or_more": {"75 °C": 10}, "C left in broken ligands by its first dose": [13, 14, 15, 17, 18, 19, 19]}, "optB88-vdW": {"outcomes": {"50 to 650 °C": "no growth of Ni2Si, with solid C favoured"}, "°C": [100, 150, 200, 250, 300, 350, 400], "Ni in a cycle": [0, 0, 0, 0, 0, 0, 0], "Si in a cycle": [0, 0, 0, 0, 0, 0, 0], "Ni from the precursor alone, with no sink for its carbon": [0.014, 0, 0, 0, 0, 0, 0], "Ni from the precursor alone, if its residues can form solids, and its carbon graphite, with no barrier": [0.014, 0, 0, 0, 0, 0, 0.021], "still_changing_in_the_last_cycle": "50 to 75 °C", "earlier_cycles_that_did_grow_where_the_last_doesn't,_if_ten_or_more": {"75 °C": 38, "100 °C": 11}, "C left in broken ligands by its first dose": [11, 15, 19, 21, 21, 21, 21], "at_400_°C_where_the_cycles_give_no_growth": {"left_on_each_nm2": {"Si*": 15, "cyclo[CCCHCHCH]*": 4.0, "C2*": 0.1}, "most_limiting_step": "The face is still slowly filling with C, of which the doses remove less than they bring."}}, "RPBE": {"outcomes": {"50 to 75 °C": "no growth of Ni2Si", "100 to 650 °C": "no growth of Ni2Si, with solid C favoured"}, "°C": [100, 150, 200, 250, 300, 350, 400], "Ni in a cycle": [0.011, 0, 0, 0, 0, 0, 0], "Si in a cycle": [0.022, 0, 0, 0, 0, 0, 0], "Ni from the precursor alone, with no sink for its carbon": [0.029, 0, 0, 0, 0, 0, 0], "Ni from the precursor alone, if its residues can form solids, and its carbon graphite, with no barrier": [0.029, 0, 0, 0, 0, 0, 0.0054], "still_changing_in_the_last_cycle": "500 °C", "C left in broken ligands by its first dose": [5.8, 9.4, 12, 11, 10, 10, 10], "at_400_°C_where_the_cycles_give_no_growth": {"left_on_each_nm2": {"Si*": 15, "cyclo[CCCHCHCH]*": 2.2, "C2*": 0.29}, "most_limiting_step": "The face is still slowly filling with C, of which the doses remove less than they bring."}}, "rev-vdW-DF2, if every adsorbate crowds every other": {"50 to 375 °C": "no growth of Ni2Si", "400 to 425 °C": "no growth of Ni2Si; the precursor by itself deposits more if its residues can form Ni3C (which is unstable to its elements at 300 °C, and so stands for an impure film)", "450 to 500 °C": "no growth of Ni2Si", "525 °C": "no growth of Ni2Si; the precursor by itself deposits more if its residues can form Ni3C (which is unstable to its elements at 300 °C, and so stands for an impure film)", "550 °C": "no growth of Ni2Si", "575 to 600 °C": "no growth of Ni2Si; the precursor by itself deposits more if its residues can form Ni3C (which is unstable to its elements at 300 °C, and so stands for an impure film)", "625 to 650 °C": "no growth of Ni2Si"}}, "one_simulated_cycle": {"about": "Cycle 68 of rev-vdW-DF2's simulation at 550 °C, on each nm². Only the largest amounts are given.", "doses": [{"dose": "Ni(CH2CHCH2)Cp", "gases_given_off_less_taken_up": {"C2H2(g)": 0.27, "H2(g)": 0.24, "Ni(CH2CHCH2)Cp(g)": -0.2}, "left_after_its_purge": {"Si*": 15, "C2*": 7.5, "cyclo[CCCHCHCH]*": 0.34}, "change_in_solids": {"NiSi2(s)": 0.16, "NiSi(s)": 0.04}}, {"dose": "Si3H8", "gases_given_off_less_taken_up": {"C2H2(g)": 0.53, "H2(g)": 0.5, "Si3H8(g)": -0.13}, "left_after_its_purge": {"Si*": 15, "C2*": 7.7}, "change_in_solids": {"NiSi2(s)": 0.042, "NiSi(s)": -0.039}}]}, "simulated_window_up_to_400_°C": {"rev-vdW-DF2": "none", "r²SCAN+rVV10": "none", "optB88-vdW": "none", "RPBE": "none", "agreement": "No functional has one.", "rev-vdW-DF2, if every adsorbate crowds every other": "none", "self-limited growth, without the window's other conditions": {"rev-vdW-DF2": "none", "r²SCAN+rVV10": "50 °C", "optB88-vdW": "none", "RPBE": "none"}}}